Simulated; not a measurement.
{"formula": "V2Mn2Ga", "space_group": "I4mm", "property": "plasma frequency and Fermi velocity", "method": {"name": "r²SCAN", "program": "The DFT code and BoltzTraP2 26.3.1", "known_error": "In our tests on 28 metals, its plasma frequencies missed the measured ones by 13% in the median and were mostly too high, most of all in the magnets Fe and FeSn, at 1.7 and 2.6 times the measured."}, "notes": ["BoltzTraP2 interpolated the bands from 684 irreducible k-points. The sums over the Fermi surface are at 300 K, without spin–orbit coupling. The plasma frequency is Drude's, unscreened. All electrons are taken to have one mean free path λ, which isn't calculated. Correlations that make electrons heavier are left out.", "These are the figures of the magnetic order that is given, and can change much with that order.", "The remaining notes are on the crystal's structure and ground state.", "r²SCAN can give a metal moments that are too large, or that the real one lacks, and can choose the wrong order.", "r²SCAN's large moments on V or Mn made several metals' volumes over 5% too large in our tests."], "structure": {"cell": {"a": 3.129, "c": 14.352}, "sites": [["V", "2a", 0, 0, 0], ["V", "2a", 0, 0, 0.2036], ["Mn", "2a", 0, 0, 0.408], ["Mn", "2a", 0, 0, 0.608], ["Ga", "2a", 0, 0, 0.8064]], "relaxed_in": "r²SCAN", "starting_structure": "a calculated one from the Alexandria database"}, "values": {"plasma_frequency_eV": 3.12, "rms_fermi_velocity_1e5_m_per_s": 4.22, "resistivity_times_mean_free_path_1e-16_ohm_m2": 26.0, "lowest_plasma_frequency_eV": 0.72, "highest_plasma_frequency_eV": 3.79, "resistivity_times_mean_free_path_along_best_axis_1e-16_ohm_m2": 17.6, "resistivity_times_mean_free_path_along_worst_axis_1e-16_ohm_m2": 483, "spin_polarisation_of_current_percent": 95}, "ground_state": {"method": "r²SCAN", "program": "dft", "energy_above_hull_meV_per_atom": 30, "magnetic_order": "ferrimagnetic"}, "notes_on_the_results": {"notes": ["The plasma frequency is 3.79 eV in the ab plane and 0.72 along c, with a root mean square of 3.12.", "The resistivity times λ is 17.6 × 10⁻¹⁶ Ω m² in the ab plane and 483 along c, with a harmonic mean of 26.0.", "The mean plasma frequency is 3.08 eV for the majority spin and 0.51 eV for the minority spin, which add in squares. In these sums the two spins have 0.17 and 0.12 states per eV and atom, with root-mean-square velocities of 5.42 and 1.07 × 10⁵ m/s. With one relaxation time, the current's spin polarisation is 95%, in favour of the majority spin."]}, "run_times": {"this_property": ["r²SCAN single point with band energies (5 atoms, 1,600 k-points, bands at 108 k-points, spin-polarised): 33 s on 4 vCPUs (AMD EPYC).", "r²SCAN single point with band energies, 4 runs (5 atoms, 1,600 k-points, spin-polarised): from 14 s (bands at 264 k-points) to 16 s (bands at 320 k-points) on 16 vCPUs (AMD EPYC), summing to 61 s.", "BoltzTraP2, band interpolation and Boltzmann transport, 3 runs (5 atoms, 6 bands): from 8 s (108 irreducible k-points) to 9 s (684 irreducible k-points) on 4 vCPUs (Intel Xeon), summing to 26 s.", "Together these used 20 vCPU-minutes."]}}